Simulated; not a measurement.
{"material": "amorphous La₆₂Hf₃₁Si₇ oxide", "family": "amorphous high-κ oxides", "design": {"base": "La", "second": "Hf", "second_percent": 31, "third": "Si", "third_percent": 7, "fourth": null, "fourth_percent": 0, "nitrogen": 0}, "nominal_atomic_percent": {"Hf": 11.52, "La": 23.05, "O": 62.83, "Si": 2.6}, "method": "The learned potential PET-MAD-S 1.6 cooled 6 melts of about 100 atoms (starting temperature 4400 to 4500 K) at 96 to 99 K/ps, with its pressure corrected to DFT's, to 45% of their starting temperature, and then to 300 K in a few ps. r²SCAN+rVV10 then relaxed each glass's atoms and volume at 0 K. Springs kept the hot anions from pairing. So fast a quench leaves more disorder than a real glass has, and the composition may really crystallise or unmix. VASP then calculated the cells in r²SCAN+rVV10 at one k-point, without spin. A cell counts as relaxed if no force is over 0.15 eV/Å. A learned potential proposes how the ions follow a strain or a field, and directions in which it slides are pinned. That can leave one cell's modulus a fifth too high. The moduli are Voigt's averages, an upper bound. Neighbours are counted within 1.32 times the cation's usual distance to its three nearest anions, and their means are over the cations. The mean bond length averages each kind of bond's median. The formation energy is from the elements' crystals and molecules, whose runs had their own cutoff and k-meshes, with no correction. The electrons' responses are plain r²SCAN's. The spectrum is of independent electrons on a finer mesh, with the empty bands raised by HSE06's shift. Tauc's line is fitted where α is 30,000 to 200,000 per cm, and no gap is given where it ends well below the cells' lowest transitions. The index is at 633 nm, from ε∞ in a finite field, with that spectrum's dispersion.", "check_against_measurements": {"summary": "Against measurements on dense films and bulk glasses of oxides and oxynitrides, this method's mean error, and its root-mean-square error in a change, were: density 1% low and 5% (45 cases); Young's modulus 18% low and 21% (29 cases); index 1% high and 3% (34 cases); dielectric constant κ 3% low and 37% (76 cases); Tauc gap 13% low and 23% (31 cases, and 1 with no value). Over amorphous materials of all sorts, they were 1% high and 2% for 50 bond lengths, and 1% high and 13% for 53 coordination numbers. No formation energy or thermal conductivity was compared.", "properties": {"density": {"bar": "met", "least_change_taken_as_resolved": "12%"}, "Young's modulus": {"bar": "missed, with an error in a change of 21% (23% among films), against a bar of 11% and 64% for predicting no change", "least_change_taken_as_resolved": "26%"}, "refractive index": {"bar": "missed, with an error in a change of 4.1% among films, against a bar of 3.5% and 19% for predicting no change", "least_change_taken_as_resolved": "7%"}, "dielectric constant κ": {"bar": "missed, with an error in a change of 37% (45% among films), against a bar of 15% and 90% for predicting no change", "least_change_taken_as_resolved": "57%"}, "Tauc gap": {"bar": "missed, with an error in a change of 23%, against a bar of 9% and 39% for predicting no change", "least_change_taken_as_resolved": "26%"}, "mean bond length": {"bar": "missed, with an error in a change of 2.7% among films, against a bar of 2% and 22% for predicting no change", "least_change_taken_as_resolved": "4%"}, "mean coordination number": {"bar": "missed, with an error in a change of 13% (15% among films), against a bar of 10% and 69% for predicting no change", "least_change_taken_as_resolved": "17%"}}}, "known_limit": "In the comparison with measurements, five of nine films with much La or Zr had a calculated κ of 1.6 to 1.8 times the measured one, though two of LaLuO₃ had a third too little. So a rise in κ that comes from adding either may not be real.", "density_g_per_cm3": {"mean": 6.96, "standard_error": 0.055, "cells": 6}, "youngs_modulus_gpa": {"mean": 89.426, "standard_error": 3.87, "cells": 6}, "refractive_index": {"mean": 2.049, "standard_error": 0.002, "cells": 4}, "static_dielectric_constant": {"mean": 24.123, "standard_error": 0.96, "cells": 4}, "tauc_gap_ev": {"mean": 5.267, "standard_error": 0.045, "cells": 4}, "mean_coordination": {"mean": 6.401, "standard_error": 0.07, "cells": 6}, "mean_bond_length_angstrom": {"mean": 2.333, "standard_error": 0.007, "cells": 6}, "formation_energy_ev_per_atom": {"mean": -3.705, "standard_error": 0.006, "cells": 6}, "reuss_lower_bound_on_youngs_modulus_gpa": 71.611, "neighbours": {"Hf": {"O": {"number": 5.855, "median_distance_angstrom": 2.08}}, "La": {"O": {"number": 6.935, "median_distance_angstrom": 2.484}}, "O": {"Hf": {"number": 1.077, "median_distance_angstrom": 2.08}, "La": {"number": 2.552, "median_distance_angstrom": 2.484}, "Si": {"number": 0.16, "median_distance_angstrom": 1.637}}, "Si": {"O": {"number": 4.0, "median_distance_angstrom": 1.637}}}, "spectrum": {"note": "Near and below the gap it includes the defect states that so fast a quench leaves.", "photon_energy_ev": [4.3, 4.8, 5.3, 5.8, 6.3, 6.8, 7.3, 7.8, 8.3], "epsilon_2": [0.0, 0.0, 0.055, 0.369, 1.267, 2.993, 4.331, 4.616, 4.662]}, "notes_on_the_results": {"remarks": ["HSE06's highest filled and lowest empty levels at Γ, which may be a defect's, lie 4.99, 5.16, 4.97, 5.04 eV apart in the cells. It puts the six levels on each side of the gap 1.11 eV further apart, on average, than r²SCAN does.", "Tauc's line is fitted to the cells' mean r²SCAN spectrum of independent electrons, raised by that much, where α is 30,000 to 200,000 cm⁻¹. α first reaches 10,000 cm⁻¹ at 5.40 eV and 100,000 cm⁻¹ at 6.15 eV.", "The cells' own indices are 2.050, 2.054, 2.043, 2.048, and those cells' mean density is 7.043 g/cm³."]}, "run_times": ["melt and quench on the learned potential PET-MAD-S 1.6 (with VASP's single points, to correct its pressure), 6 runs (97 to 102 atoms): 7,494 to 15,521 s each on 4 vCPUs (AMD EPYC).", "r²SCAN+rVV10 relaxation in VASP, 6 runs (97 to 102 atoms): 461 to 1,648 s each on 16 vCPUs (AMD EPYC, Intel Xeon).", "r²SCAN response to a field in VASP, 4 runs (97 to 102 atoms): 1,958 to 4,751 s each on 16 vCPUs (AMD EPYC, Intel Xeon).", "r²SCAN+rVV10 force constants in VASP, 4 runs (97 to 102 atoms): 927 to 1,208 s each on 16 vCPUs (AMD EPYC, Intel Xeon).", "r²SCAN+rVV10 elastic constants in VASP, 6 runs (97 to 102 atoms): 1,790 to 5,021 s each on 16 vCPUs (AMD EPYC, Intel Xeon).", "HSE06 levels in VASP, 4 runs (97 to 102 atoms): 339 to 633 s each on 16 vCPUs (AMD EPYC, Intel Xeon).", "r²SCAN optical spectrum in VASP, 4 runs (97 to 102 atoms): 994 to 2,278 s each on 16 vCPUs (AMD EPYC, Intel Xeon).", "r²SCAN response to a field in VASP (again, by damped steps, as the Born charges had missed their sum rule) (102 atoms): 2,635 s on 16 vCPUs (Intel Xeon)."]}